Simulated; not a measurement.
{"formula": "Y2MnPd3Si4", "space_group": "P-4m2", "property": "electric field gradients and quadrupole couplings", "method": {"name": "r²SCAN", "program": "our DFT code", "known_error": "In our tests on 74 crystals, none a known magnet or with a U, 83 quadrupole couplings lay typically 10% from the measured ones, but small ones can be far off, and in four salts with nearly degenerate d orbitals Fe's Mössbauer splittings were mostly 1.6 to 3 times too large."}, "notes": ["The gradients are for atoms at rest. Vzz is the tensor's principal value of largest size. A coupling is the size of eQVzz/h, for the isotope's tabulated quadrupole moment Q (Stone, IAEA, INDC(NDS)-0833, 2021). A site's number counts its element's sites in the structure's order.", "The remaining notes are on the crystal's structure and ground state.", "r²SCAN can give a metal moments that are too large, or that the real one lacks, and can choose the wrong order."], "caution": "Some of these results are doubtful; see the notes after them.", "values": {"sites": {"Y": {"Vzz_1e21_V_per_m2": -0.27, "asymmetry": 0.14}, "Mn": {"Vzz_1e21_V_per_m2": 1.1, "asymmetry": 0.89, "Vzz_axis": "at right angles to c", "isotope": "55Mn", "quadrupole_coupling_size_MHz": 8.74, "highest_NQR_line_MHz": 2.36}, "Pd1": {"Vzz_1e21_V_per_m2": -0.46, "asymmetry": 0.41, "isotope": "105Pd", "quadrupole_coupling_size_MHz": 7.42, "highest_NQR_line_MHz": 2.16}, "Pd2": {"Vzz_1e21_V_per_m2": null}, "Pd3": {"Vzz_1e21_V_per_m2": -0.68, "asymmetry": 0.29, "isotope": "105Pd", "quadrupole_coupling_size_MHz": 10.9, "highest_NQR_line_MHz": 3.21}, "Si1": {"Vzz_1e21_V_per_m2": -0.76, "asymmetry": 0.58}, "Si2": {"Vzz_1e21_V_per_m2": -1.41, "asymmetry": 0.22}}}, "structure": {"cell": {"a": 4.063, "c": 10.276}, "sites": [["Y", "2g", 0, 0.5, 0.2524], ["Mn", "1a", 0, 0, 0], ["Pd", "1b", 0.5, 0.5, 0], ["Pd", "1c", 0.5, 0.5, 0.5], ["Pd", "1d", 0, 0, 0.5], ["Si", "2g", 0, 0.5, 0.632], ["Si", "2g", 0, 0.5, 0.8597]], "relaxed_in": "r²SCAN", "starting_structure": "a calculated one, made by putting other elements into a structure from the Materials Project or the Crystallography Open Database and relaxing it with the learned potential PET-OMat"}, "ground_state": {"method": "r²SCAN", "program": "our DFT code", "energy_above_hull_meV_per_atom": 0, "magnetic_order": "antiferromagnetic"}, "notes_on_the_results": {"notes": ["In 10²¹ V/m², Vzz comes out as −0.58 (asymmetry 0.48) at Pd2. That isn't given as a value, since it changes much with the k-points.", "At Mn, a coarser mesh of k-points changes the gradient by 7%.", "By Löwdin's projections, Mn's d orbitals hold 5.61 electrons, and dxy + dx²−y² − (dxz + dyz)/2 − dz² is +0.06, with z along the axis of Vzz. These counts move charge from anions to cations, so they compare only between sites with like neighbours, and to about 0.03 electron. A positive imbalance makes Vzz more positive, but uneven p orbitals, which aren't counted, often outweigh it.", "The gradient at Pd1 and Pd3 is what is left of large parts that cancel. In our repeats of gradients over 0.3 × 10²¹ V/m² that passed our other checks, our DFT code's and VASP's sizes differed by over a quarter at 3 of 36 sites of Pd and 12 of 55 of Pt.", "At Y, Pd1, Pd3, Si1 and Si2, a coarser mesh of k-points may change the gradient by up to a quarter, or by 0.04 × 10²¹ V/m² where it is small.", "The gradients are those of the magnetic state, whose order, uneven filling of the orbitals or slight distortion can give a site a gradient or an asymmetry that the structure's symmetry forbids. Where it makes a site's atoms differ, the largest is given. Vzz runs from +1.05 to +1.10 at Mn, from −0.27 to +0.10 at Y, from −0.46 to −0.39 at Pd1, from −0.58 to +0.37 at Pd2, from −0.68 to −0.46 at Pd3, from −0.76 to −0.63 at Si1 and from −1.41 to −1.28 at Si2. An NQR line leaves out the hyperfine field of that order, which would split it.", "Where the asymmetry is near 1, Vzz's sign and axis say little."]}, "run_times": {"this_property": ["Our DFT code, r²SCAN single point with electric field gradients, 2 runs (40 atoms, spin-polarised): 3.4 min (70 k-points) and 6.5 min (160 k-points) on 16 vCPUs (AMD EPYC).", "Our DFT code, r²SCAN single point (40 atoms, 144 k-points, spin-polarised): 7.7 min on 16 vCPUs (AMD EPYC).", "Together these used 4.7 vCPU-hours."]}}